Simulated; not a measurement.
{"material": "amorphous Si₈₅O₉H₆ at 2.171 g/cm³", "family": "covalent amorphous films", "design": {"base": "Si", "second": "H", "second_percent": 6, "third": "O", "third_percent": 9, "fourth": null, "fourth_percent": 0, "packing": 93}, "nominal_atomic_percent": {"H": 6.0, "O": 9.0, "Si": 85.0}, "method": "One cell of this glass, which learned potentials quenched from the melt and DFT then relaxed. One cell's values scatter about the glass's. Springs hindered gas molecules from forming while it was hot, and O from bonding to C or H. The density is an input. So fast a quench leaves far more dangling bonds than a real film has, and the composition may really crystallise or unmix. VASP then calculated the cells in r²SCAN+rVV10 at one k-point, without spin. A cell counts as relaxed if no force is over 0.15 eV/Å. A learned potential proposes how the ions follow a strain or a field, and directions in which it slides are pinned. That can leave one cell's modulus a fifth too high. The moduli are Voigt's averages, an upper bound. Neighbours are counted within 0.4 Å of the sum of their covalent radii but not across four-membered rings, and their means are over the atoms other than hydrogen. The mean bond length averages each kind of bond's median, and leaves out bonds to hydrogen. The formation energy is from the elements' crystals and molecules, whose runs had their own cutoff and k-meshes, with no correction. The electrons' responses are plain r²SCAN's. The spectrum is of independent electrons on a finer mesh, with the empty bands raised by HSE06's shift. The index is at 633 nm, from ε∞ in a finite field, with that spectrum's dispersion. A defect's absorption can pull a cell's index below √ε∞.", "check_against_measurements": {"summary": "Against measurements on deposited films, at their measured densities, this method's mean error, and its root-mean-square error in a change, were: Young's modulus 15% high and 31% (9 cases, and 4 with no value); index 31% high and 76% (10 cases, and 7 with no value); dielectric constant κ 4% low and 23% (13 cases, and 1 with no value). Over amorphous materials of all sorts, they were 1% high and 2% for 50 bond lengths, and 1% high and 13% for 53 coordination numbers. The index did no better than predicting no change. No formation energy or thermal conductivity was compared.", "properties": {"Young's modulus": {"bar": "missed, with an error in a change of 31%, against a bar of 22% and 143% for predicting no change", "least_change_taken_as_resolved": "37%"}, "dielectric constant κ": {"bar": "missed, with an error in a change of 23%, against a bar of 15% and 40% for predicting no change", "least_change_taken_as_resolved": "27%"}, "mean bond length": {"bar": "missed, with an error in a change of 2.7% among films, against a bar of 2% and 22% for predicting no change", "least_change_taken_as_resolved": "4%"}, "mean coordination number": {"bar": "missed, with an error in a change of 13% (15% among films), against a bar of 10% and 69% for predicting no change", "least_change_taken_as_resolved": "17%"}}, "failed": {"refractive index": "an error in a change of 76%, against a bar of 3.5% and 18% for predicting no change"}}, "atoms_in_the_cell": {"H": 6, "O": 9, "Si": 87}, "density_g_per_cm3": 2.171, "youngs_modulus_gpa": 90.796, "mean_coordination": 3.75, "mean_bond_length_angstrom": 2.304, "formation_energy_ev_per_atom": -0.103, "pressure_gpa": -1.767, "bulk_modulus_gpa": 63.837, "shear_modulus_gpa": 35.946, "hse06_gap_between_levels_at_gamma_ev": 0.2, "failures": ["It gave no response to a field. Its gap in r²SCAN is under 0.25 eV, which is too narrow for a finite field."], "structure_from_the_learned_potential": {"cubic_cell_side_angstrom": 12.565, "positions_angstrom": {"H": [[8.593, 2.88, 10.14], [4.081, 6.585, 1.396], [9.13, 10.968, 12.443], [8.385, 0.604, 8.231], [5.099, 3.511, 2.902], [2.885, 4.602, 2.595]], "O": [[10.082, 1.375, 6.917], [10.628, 3.913, 7.348], [9.35, 3.384, 5.204], [6.124, 1.788, 8.471], [5.617, 3.645, 6.517], [5.573, 7.317, 5.599], [1.5, 11.27, 9.236], [6.333, 4.306, 8.925], [8.106, 3.105, 7.437]], "Si": [[11.252, 10.975, 1.783], [3.256, 2.822, 9.604], [0.739, 7.547, 10.227], [1.546, 5.979, 0.161], [1.419, 0.381, 3.849], [5.498, 8.727, 6.49], [0.011, 11.995, 9.072], [6.631, 1.277, 4.415], [9.13, 3.007, 11.527], [5.694, 1.947, 0.658], [3.918, 9.04, 3.474], [8.591, 2.516, 4.006], [7.163, 10.276, 5.771], [7.926, 8.016, 9.695], [3.471, 9.784, 5.743], [11.728, 5.052, 6.874], [9.058, 11.693, 2.542], [4.073, 6.497, 9.06], [8.26, 4.259, 2.407], [3.531, 0.674, 10.526], [4.995, 11.974, 1.544], [3.084, 2.128, 0.78], [1.948, 0.657, 6.157], [2.546, 2.669, 7.255], [11.013, 10.47, 10.048], [0.548, 10.79, 3.234], [9.351, 10.366, 6.667], [9.32, 11.704, 11.153], [1.653, 0.501, 12.108], [0.106, 11.924, 6.784], [5.396, 0.157, 11.826], [11.594, 8.8, 0.938], [0.762, 7.929, 7.899], [4.867, 6.884, 4.141], [2.037, 10.616, 12.269], [12.133, 1.571, 2.91], [0.028, 9.031, 4.693], [1.108, 4.373, 7.908], [6.934, 0.339, 8.32], [10.509, 1.127, 11.724], [0.364, 4.997, 4.721], [6.098, 9.587, 10.661], [7.155, 6.324, 3.025], [7.018, 11.736, 10.408], [6.148, 8.75, 0.332], [4.102, 3.593, 5.783], [8.868, 7.919, 3.75], [9.964, 7.406, 1.776], [6.541, 3.208, 7.78], [10.11, 0.722, 3.863], [10.237, 5.035, 11.827], [4.694, 2.421, 3.854], [12.554, 1.368, 10.478], [4.979, 4.516, 9.86], [1.18, 9.756, 6.53], [7.74, 9.98, 3.515], [3.147, 11.425, 9.068], [12.381, 3.928, 2.661], [9.816, 8.984, 8.617], [3.4, 0.846, 2.674], [2.17, 9.646, 1.918], [3.035, 7.434, 10.929], [2.878, 5.655, 5.136], [10.47, 12.524, 6.098], [0.963, 7.663, 1.687], [11.118, 7.333, 7.322], [2.394, 6.303, 7.392], [10.407, 8.597, 5.446], [5.717, 9.919, 2.303], [12.516, 5.454, 11.113], [7.273, 3.586, 0.371], [6.115, 12.296, 6.224], [5.842, 8.02, 8.717], [9.541, 2.904, 6.737], [8.21, 6.335, 11.33], [3.809, 11.86, 6.718], [6.12, 5.25, 11.762], [7.831, 7.287, 0.884], [0.985, 7.055, 3.931], [4.696, 6.931, 0.075], [12.021, 0.44, 0.839], [1.959, 4.115, 1.519], [6.964, 0.506, 2.202], [10.411, 5.074, 1.653], [12.561, 9.399, 11.477], [0.978, 3.539, 10.069], [3.666, 9.776, 10.7]]}}, "structure_relaxed_by_dft": {"cubic_cell_side_angstrom": 12.565, "positions_angstrom": {"H": [[8.604, 2.908, 10.094], [4.086, 6.531, 1.382], [9.179, 10.889, 12.445], [8.437, 0.528, 8.286], [5.098, 3.489, 2.971], [2.915, 4.688, 2.603]], "O": [[10.099, 1.381, 6.89], [10.709, 3.929, 7.281], [9.33, 3.399, 5.205], [6.221, 1.793, 8.567], [5.694, 3.534, 6.545], [5.629, 7.288, 5.685], [1.485, 11.276, 9.195], [6.356, 4.327, 8.929], [8.188, 3.134, 7.499]], "Si": [[11.216, 11.05, 1.747], [3.272, 2.802, 9.646], [0.708, 7.531, 10.197], [1.517, 6.035, 0.156], [1.413, 0.418, 3.84], [5.481, 8.724, 6.522], [12.564, 12.002, 9.026], [6.648, 1.264, 4.45], [9.127, 3.013, 11.487], [5.673, 1.971, 0.668], [3.678, 8.812, 3.533], [8.584, 2.525, 4.009], [7.124, 10.272, 5.774], [7.984, 7.934, 9.629], [3.441, 9.745, 5.76], [11.799, 5.085, 6.827], [8.995, 11.714, 2.519], [4.069, 6.484, 9.095], [8.268, 4.265, 2.386], [3.54, 0.638, 10.523], [4.941, 11.862, 1.574], [3.059, 2.17, 0.768], [1.928, 0.635, 6.162], [2.542, 2.609, 7.31], [10.995, 10.499, 9.994], [0.514, 10.855, 3.202], [9.335, 10.372, 6.62], [9.325, 11.691, 11.185], [1.615, 0.526, 12.061], [0.07, 11.915, 6.74], [5.369, 0.126, 11.888], [11.543, 8.873, 0.876], [0.774, 7.904, 7.858], [4.878, 6.809, 4.258], [1.97, 10.66, 12.21], [12.117, 1.637, 2.94], [0.014, 9.075, 4.627], [1.146, 4.38, 7.914], [6.966, 0.322, 8.378], [10.515, 1.146, 11.703], [0.576, 5.19, 4.706], [6.011, 9.604, 10.696], [7.147, 6.313, 3.033], [7.012, 11.723, 10.467], [6.123, 8.763, 0.359], [4.162, 3.447, 5.872], [8.845, 7.943, 3.738], [9.957, 7.451, 1.763], [6.618, 3.192, 7.831], [10.094, 0.727, 3.836], [10.245, 5.039, 11.838], [4.693, 2.36, 3.88], [12.556, 1.37, 10.424], [4.996, 4.514, 9.861], [1.143, 9.762, 6.515], [7.652, 9.975, 3.502], [3.135, 11.405, 9.042], [12.425, 4.016, 2.714], [9.831, 9.004, 8.566], [3.389, 0.837, 2.638], [2.121, 9.718, 1.841], [3.001, 7.398, 10.959], [3.025, 5.443, 5.236], [10.439, 12.525, 6.057], [0.888, 7.752, 1.63], [11.116, 7.34, 7.275], [2.452, 6.284, 7.394], [10.414, 8.616, 5.401], [5.545, 9.794, 2.379], [12.505, 5.444, 11.104], [7.277, 3.575, 0.349], [6.115, 12.302, 6.267], [5.836, 8.031, 8.776], [9.585, 2.924, 6.731], [8.223, 6.335, 11.324], [3.797, 11.837, 6.7], [6.151, 5.253, 11.754], [7.816, 7.3, 0.885], [1.269, 7.284, 3.862], [4.705, 6.912, 0.074], [12.015, 0.532, 0.849], [1.987, 4.181, 1.535], [6.858, 0.462, 2.232], [10.427, 5.112, 1.666], [12.518, 9.415, 11.413], [0.991, 3.543, 10.061], [3.596, 9.756, 10.674]]}}, "run_times": ["melt and quenches on learned NEPs in LAMMPS, and an anneal on PET-MAD-S 1.6, 6 runs (101 to 105 atoms): 3,800 to 4,994 s each on 4 vCPUs (AMD EPYC).", "r²SCAN+rVV10 relaxation in VASP, 6 runs (101 to 105 atoms): 587 to 1,257 s each on 16 vCPUs (AMD EPYC, Intel Xeon).", "r²SCAN response to a field in VASP, with no result, 2 runs: 112 to 115 s each on 16 vCPUs (AMD EPYC).", "r²SCAN+rVV10 elastic constants in VASP, 6 runs (101 to 105 atoms): 1,267 to 2,237 s each on 16 vCPUs (AMD EPYC).", "HSE06 levels in VASP, 4 runs (101 to 105 atoms): 110 to 880 s each on 16 vCPUs (AMD EPYC, Intel Xeon).", "r²SCAN optical spectrum in VASP, 4 runs (101 to 105 atoms): 494 to 1,260 s each on 16 vCPUs (AMD EPYC, Intel Xeon).", "r²SCAN response to a field in VASP, 2 runs (101 to 105 atoms): 1,424 to 2,461 s each on 16 vCPUs (AMD EPYC).", "r²SCAN+rVV10 force constants in VASP, 2 runs (101 to 105 atoms): 781 to 1,034 s each on 16 vCPUs (AMD EPYC)."]}